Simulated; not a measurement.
{"formula": "Ca2Pd3AuAl4", "space_group": "P-4m2", "property": "Mössbauer parameters", "of": {"nucleus": "197Au"}, "method": {"name": "r²SCAN", "program": "dft", "known_error": "Those of linear gold(I) were 11 to 38% too small, and those of square-planar gold(III) up to 1.9 mm/s off, most of all where the measured one is near zero."}, "notes": ["Spin–orbit coupling is left out, which can move the gradients at and beside Au. In our tests it moved some heavy elements' by next to nothing, and Bi's in Bi₂Se₃ by over half.", "The line was fitted to shifts from −1.47 to +2.45 mm/s, so one outside that range may be further off."], "structure": {"cell": {"a": 4.391, "c": 9.985}, "sites": [["Ca", "2g", 0, 0.5, 0.2461], ["Pd", "1a", 0, 0, 0], ["Pd", "2g", 0, 0.5, 0.6265], ["Au", "1b", 0.5, 0.5, 0], ["Al", "1c", 0.5, 0.5, 0.5], ["Al", "1d", 0, 0, 0.5], ["Al", "2g", 0, 0.5, 0.8731]], "relaxed_in": "r²SCAN", "starting_structure": "a calculated one from the Alexandria database"}, "values": {"sites": {"Au": {"isomer_shift_mm_per_s": null, "quadrupole_splitting_mm_per_s": 1.65, "Vzz_1e21_V_per_m2": 15.5, "asymmetry": 0, "Vzz_axis": "along c"}}}, "ground_state": {"method": "r²SCAN", "program": "dft", "energy_above_hull_meV_per_atom": 80, "magnetic_order": "none"}, "notes_on_the_results": {"notes": ["The parameters are for atoms at rest. Velocities are for the γ ray of 77.3 keV. The splitting has the sign of eQVzz, for the ground level's tabulated quadrupole moment Q of +547 mb (Stone, IAEA, INDC(NDS)-0833, 2021).", "At Au the isomer shift comes out as +5.09 mm/s.", "By Löwdin's projections in the DFT code, Au's d orbitals hold 9.59 electrons, and dxy + dx²−y² − (dxz + dyz)/2 − dz² is −0.02, with z along the axis of Vzz. These counts move charge from anions to cations, so they compare only between sites with like neighbours, and to about 0.03 electron. A positive imbalance makes Vzz more positive, but uneven p orbitals, which aren't counted, often outweigh it.", "The isomer shift is against a source in Pt, from the density at the nucleus by a straight line that is fitted to the measured shifts of 12 sites. It misses those by nearly a fifth of their range, so the shift isn't given as a value."]}, "run_times": {"this_property": ["r²SCAN single point with electric field gradients (10 atoms, 2,028 k-points): 2.4 min on 4 vCPUs (Intel Xeon).", "r²SCAN single point with electric field gradients on a coarser k-mesh as a check (10 atoms, 968 k-points): 91 s on 4 vCPUs (Intel Xeon).", "r²SCAN single point (10 atoms, 486 k-points): 46 s on 4 vCPUs (AMD EPYC).", "Together these used 19 vCPU-minutes."]}}